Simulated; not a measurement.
{"formula": "Sr2MgMoO6", "space_group": "I4/m", "property": "spin–orbit splittings at the band edges", "method": {"name": "r²SCAN with spin–orbit coupling", "program": "dft", "known_error": "In our tests on 11 semiconductors with no atom heavier than tellurium, r²SCAN's split-off energies were typically 5% under the measured ones (in Carrier and Wei, arXiv:cond-mat/0403409), while its gaps are usually too narrow, and its spin splittings have had only one test against measurement (Sakano et al., arXiv:1205.3005)."}, "notes": ["The bands, and so the gap, were made self-consistent with spin–orbit coupling, with no atom moved.", "The crystal has an inversion, which with time reversal keeps every level twofold, so no band's spins are split.", "Coordinates of k are in the reciprocal axes of the conventional cell.", "The remaining notes are on the crystal's structure and ground state.", "A measured crystal that otherwise matches it is reported with a distortion to a lower symmetry, which the calculated one lacks.", "The gap in r²SCAN is typically 20 to 30% too narrow, by our tests."], "values": {"r²SCAN_gap_without_the_coupling_eV": 2.57, "r²SCAN_gap_with_the_coupling_eV": 2.56, "valence_top_at": "near k = (0.18, 0.18, 0)", "conduction_bottom_at": "zone-boundary point k = (0.5, 0.5, 0)", "valence_spin_splitting_meV": 0, "valence_spin_splitting_coefficient_α_eV_Å": 0, "conduction_spin_splitting_meV": 0, "conduction_spin_splitting_coefficient_α_eV_Å": 0}, "measured": ["Measured: band gap 2.7 eV (powder, diffuse reflectance)."], "structure": {"cell": {"a": 5.559, "c": 7.959}, "sites": [["Sr", "4d", 0, 0.5, 0.25], ["Mg", "2a", 0, 0, 0], ["Mo", "2b", 0, 0, 0.5], ["O", "4e", 0, 0, 0.259], ["O", "8h", 0.2239, 0.2945, 0]], "relaxed_in": "r²SCAN", "starting_structure": "a measured one from the Crystallography Open Database"}, "ground_state": {"method": "r²SCAN", "program": "dft", "energy_above_hull_meV_per_atom": 0, "magnetic_order": "none"}, "notes_on_the_results": {"notes": ["Without the coupling, neither edge is a threefold level that lies clear of the other bands, so no split-off energy is given.", "The remaining notes are on the crystal's structure and ground state.", "The crystal's relaxation began in space group P-1 with 10 atoms in the primitive cell, and ended within 0.03 Å of the higher symmetry of space group I4/m."]}, "run_times": {"this_property": ["r²SCAN+SOC single point with band energies (10 atoms, 4×4×4 k-mesh, with a search for the band edges): 1.7 min on 16 vCPUs (AMD EPYC)."]}}